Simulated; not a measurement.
{"formula": "Na3Cl", "space_group": "P4/mmm", "property": "relaxed structure and formation energy", "method": {"name": "r²SCAN+rVV10", "program": "dft", "known_error": "On compounds with a large volume per atom in our tests, it missed measured formation enthalpies by 0.06 eV per atom and volumes by 1.7% on average. Its competing phases and elements may have used any of our builds. Put on one zero, their energies agreed within 0.13 meV per atom in nine of ten, but about one magnetic run in fifty ended in another state."}, "notes": ["The hull is built from a list of measured and predicted phases of these elements, in the same method. Most of those were relaxed by a learned potential and then loosely by DFT, which in a few left the potential's cell as it was.", "The states at the Fermi level are averaged over about 0.1 eV.", "A label such as Na1 counts that element's sites, in the structure's order.", "The formation energy is relative to bcc Na and Cl₂ molecules.", "Our list of phases has no other structure of this formula, so none was compared.", "The relaxed crystal is itself among the listed phases, one from the Materials Project."], "caution": "Some of these results are doubtful; see the notes after them.", "values": {"formation_energy_eV_per_atom": -0.931, "energy_above_hull_meV_per_atom": 142, "cohesive_energy_eV_per_atom": 2.11, "band_gap_eV": 0.0, "states_at_fermi_level_per_eV_per_atom": 0.28, "unenhanced_sommerfeld_coefficient_mJ_per_K2_per_mol_of_atoms": 0.66, "density_g_per_cm3": 1.5, "volume_Å3_per_atom": 28.99, "magnetic_order": "none", "dimensions_of_bonding": 3, "is_polar": false, "nearest_neighbours_Å": {"Na–Cl": 2.97, "Na–Na": 3.33}, "neighbours": {"Na1": "12 Na (4 at 3.48 and 8 at 3.97 Å) [distorted cuboctahedron]", "Na2": "4 Cl at 2.97 Å and 9 Na (1 at 3.33, 4 at 3.48 and 4 at 3.97 Å)", "Cl": "8 Na at 2.97 Å [ClNa₈ cube]"}, "lowest_mixture_of_other_formulas": [{"formula": "NaCl", "space_group": "Fm-3m", "share_of_atoms": 0.5, "formation_energy_eV_per_atom": -2.147, "structure_is_from": "the Materials Project"}, {"formula": "Na", "share_of_atoms": 0.5}], "energy_above_that_mixture_meV_per_atom": 142}, "structure": {"cell": {"a": 3.484, "c": 9.556}, "sites": [["Na", "1a", 0, 0, 0], ["Na", "2h", 0.5, 0.5, 0.3258], ["Cl", "1b", 0, 0, 0.5]], "relaxed_in": "r²SCAN+rVV10", "before_relaxation": {"source": "a calculated one from the Open Quantum Materials Database", "space_group": "P4/mmm", "cell": {"a": 3.706, "c": 7.7}, "sites": [["Na", "1a", 0, 0, 0], ["Na", "2h", 0.5, 0.5, 0.2935], ["Cl", "1b", 0, 0, 0.5]]}}, "notes_on_the_results": {"notes": ["DFT reaches this structure both by itself and after a learned potential has taken the relaxation's first steps. No distortion of lower symmetry was looked for, except any that an order of spins or orbitals brings, so the crystal may be unstable against one.", "In a separate calculation of its elastic constants at 0 K, a strain lowered the structure's energy, so it came out mechanically unstable. These values are for it undistorted.", "The crystal's relaxation moved far from the starting structure.", "Through its 4 Cl, Na2 shares a face with 1 Na, edges with 8 Na, and corners with 8 Na (Na–Cl–Na 112 to 180°).", "No moments survive from a start with parallel spins."]}, "run_times": {"relaxation_and_ground_state": ["r²SCAN+rVV10 single point, 4 runs (4 atoms): from 5 s (72 k-points, spin-polarised) to 7 s (294 k-points, spin-polarised, light settings) on 4 vCPUs (AMD EPYC), summing to 25 s.", "r²SCAN+rVV10 relaxation, 4 runs (4 atoms): from 10 s (324 k-points, 6 steps) to 19 s (128 k-points, spin-polarised, 9 steps) on 4 vCPUs (AMD EPYC), summing to 58 s.", "r²SCAN+rVV10 relaxation (4 atoms, 1,960 k-points, 5 steps): 10 s on 16 vCPUs (AMD EPYC).", "r²SCAN+rVV10 single point with band energies (4 atoms, 384 k-points, bands at 186 k-points): 9 s on 4 vCPUs (AMD EPYC).", "Together these used 8.8 vCPU-minutes."]}}